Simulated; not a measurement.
{"formula": "K4GeO4", "space_group": "P-1", "property": "quasiparticle band gap", "method": {"name": "G₀W₀ from r²SCAN, without phonons or spin–orbit coupling, but for the values that name the coupling", "program": "dft", "known_error": "In our tests on 25 oxides such as SnO₂, CaO and LaAlO₃, G₀W₀ from r²SCAN missed 12 measured band gaps by 0.4 eV on average, either way, and lay 0.3 above 13 edges of absorption."}, "notes": ["For the gap with spin–orbit coupling, each band edge is moved as the coupling moves it in r²SCAN.", "Excitons absorb light below this gap: by some tens of meV in a covalent semiconductor, by up to several tenths of an eV in an oxide, and by 1 to 4 eV where molecular ions or separate groups, such as NO₂⁻ or VO₄³⁻, hold them.", "The DFT code gives the quasiparticle levels, and our own scripts extrapolate them in plane waves and k-points and interpolate them onto a denser mesh of k-points.", "Coordinates of k are in the reciprocal axes of the conventional cell."], "caution": "Some of these results are doubtful; see the notes after them.", "structure": {"cell": {"a": 6.319, "b": 6.419, "c": 9.308, "alpha": 72.42, "beta": 80.19, "gamma": 66.5}, "sites": [["K", "2i", 0.2175, 0.4641, 0.1254], ["K", "2i", 0.2466, 0.2701, 0.5367], ["K", "2i", 0.2504, 0.9177, 0.3474], ["K", "2i", 0.2803, 0.0023, 0.9428], ["Ge", "2i", 0.2626, 0.6579, 0.7487], ["O", "2i", 0.0435, 0.7926, 0.8767], ["O", "2i", 0.1105, 0.6693, 0.6015], ["O", "2i", 0.4337, 0.3634, 0.8398], ["O", "2i", 0.4415, 0.8268, 0.6849]], "relaxed_in": "r²SCAN", "starting_structure": "a measured one from the Crystallography Open Database"}, "values": {"band_gap_eV": 5.67, "gap_type": "indirect, but nearly direct", "valence_top_at": "zone-boundary point k = (0.5, 0.5, 0)", "conduction_bottom_at": "Γ", "least_direct_gap_eV": 5.73, "least_direct_gap_at": "Γ", "numerical_error_eV": 0.09, "quasiparticle_weight_at_valence_top": 0.77, "quasiparticle_weight_at_conduction_bottom": 0.87, "gap_between_the_same_states_in_r²SCAN_eV": 3.51, "gap_between_the_same_states_with_bare_exchange_eV": 12.5, "band_gap_with_spin_orbit_eV": 5.67, "least_direct_gap_with_spin_orbit_eV": 5.73}, "ground_state": {"method": "r²SCAN", "program": "dft", "energy_above_hull_meV_per_atom": 0, "band_gap_eV": 3.51, "magnetic_order": "none"}, "notes_on_the_results": {"notes": ["Other k-points, in another valley or along a flat band, lie so near an edge in energy that whether the gap is direct is too close to tell. Taken at face value, the valence band is 0.02 eV lower at the zone-boundary point k = (0, 0, 0.5) than at the zone-boundary point k = (0.5, 0.5, 0).", "On 24 k-points, with the screening and the empty bands cut off at 100 eV, G₀W₀'s gap is an unconverged 5.11 eV. Extrapolating the mesh, from 8 and 24 points, changes that by −0.01 eV. Extrapolating the basis, by runs with harder PAW files and cutoffs of up to 260 eV on a coarser mesh, and by a remainder that is fitted to higher cutoffs in small cells, changes it by +0.57 eV. The numerical error is about ±0.09 eV, mostly from the basis.", "Spin–orbit coupling changes r²SCAN's gap by under 0.02 eV."]}, "run_times": {"this_property": ["G₀W₀@r²SCAN quasiparticle energies with their ground state, 3 runs (18 atoms): from 28 s (4 k-points, 822 bands, 100 eV screening cutoff) to 1.8 min (4 k-points, 879 bands, 105 eV screening cutoff) on 4 vCPUs (Intel Xeon), summing to 3.6 min.", "G₀W₀@r²SCAN quasiparticle energies with their ground state, 2 runs (18 atoms): 45 s (24 k-points, 822 bands, 100 eV screening cutoff) and 2.5 min (4 k-points, 3,211 bands, 260 eV screening cutoff) on 60 vCPUs (Intel Xeon).", "G₀W₀@r²SCAN quasiparticle energies with their ground state (18 atoms, 4 k-points, 1,660 bands, 165 eV screening cutoff): 38 s on 16 vCPUs (Intel Xeon).", "r²SCAN single point with band energies (18 atoms, 32 k-points, bands at 13 k-points): 29 s on 4 vCPUs (Intel Xeon).", "r²SCAN+SOC single point with band energies (18 atoms, 32 k-points, with a search for the band edges over many further k-points): 24 s on 16 vCPUs (Intel Xeon).", "Together these used 3.8 vCPU-hours."]}}